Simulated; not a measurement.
{"formula": "C3H3N5O4", "space_group": "P2_1/c", "property": "refractive index and optical absorption", "method": {"name": "r²SCAN+rVV10 by independent particles, moved to HSE06's gap, without excitons, local fields, phonons or spin–orbit coupling", "program": "dft", "known_error": "In our tests on three crystals of molecules or rare-gas atoms the refractive index was 6 to 9% too high, partly because their relaxed cells are denser than the measured ones."}, "notes": ["Local fields, which are strong in a molecule or a molecular ion, would lower the index most along its bonds, and can halve the birefringence, though they hardly changed a carbonate's.", "The onsets rest on HSE06's gap, which is too narrow in such crystals, and leave out excitons, which lower a real edge and so take back much of that error, or reverse it. In our two tests, that gap lay 0.3 and 0.4 eV above the measured edge of absorption.", "Coordinates of k are in the reciprocal axes of the conventional cell.", "The remaining notes are on the crystal's structure and ground state.", "In a crystal of molecules, the gap in r²SCAN+rVV10 was typically 35 to 45% narrower than by G₀W₀ in our tests."], "caution": "The crystal's structure or ground state is in some doubt; see the notes after the results.", "values": {"refractive_index_at_long_wavelengths": 1.75, "electronic_permittivity": 3.05, "refractive_index_at_589_nm": 1.79, "refractive_index_at_589_nm_by_polarisation": {"at 33° from a": 1.63, "at 47° from c": 1.8, "along b": 1.92}, "birefringence_at_long_wavelengths": 0.255, "birefringence_at_589_nm": 0.285, "abbe_number": 24, "onset_of_direct_absorption_at_1_per_μm_eV": 4.41, "onset_above_band_gap_eV": 0.09, "onset_of_direct_absorption_at_10_per_μm_eV": 4.45, "direct_absorption_at_589_nm_per_μm": 0, "efficiency_of_an_ideal_solar_cell_0.5_μm_thick_by_direct_absorption_percent": 0.0}, "structure": {"cell": {"a": 6.481, "b": 9.172, "c": 10.543, "beta": 104.36}, "sites": [["C", "4e", 0.0704, 0.2005, 0.4205], ["C", "4e", 0.1287, 0.7473, 0.7585], ["C", "4e", 0.3067, 0.5368, 0.6786], ["H", "4e", 0.2166, 0.7421, 0.8597], ["H", "4e", 0.245, 0.0565, 0.1171], ["H", "4e", 0.3706, 0.5046, 0.78], ["O", "4e", 0.2695, -0.0007, 0.4965], ["O", "4e", 0.3011, 0.1896, 0.6225], ["O", "4e", 0.3648, 0.0084, 0.8688], ["O", "4e", 0.4905, 0.7222, 0.5961], ["N", "4e", 0.0128, 0.1538, 0.296], ["N", "4e", 0.0219, 0.6806, 0.5504], ["N", "4e", 0.1502, 0.6474, 0.6678], ["N", "4e", 0.225, 0.1244, 0.5203], ["N", "4e", 0.494, 0.5956, 0.6309]], "relaxed_in": "r²SCAN+rVV10", "starting_structure": "a measured one from the Crystallography Open Database"}, "ground_state": {"method": "r²SCAN+rVV10", "program": "dft", "energy_above_hull_meV_per_atom": 630, "magnetic_order": "none"}, "notes_on_the_results": {"notes": ["Every transition is moved up by 1.14 eV, which makes the least direct gap 4.41 eV, as in HSE06. The band gap in HSE06 is 4.33 eV, and without phonons nothing is absorbed between the two.", "The transition across r²SCAN+rVV10's least direct gap, at a point near k = (0.1, 0, −0.37), is weak: its Kane energy 2|p|²/m is 0.03 eV, as a mean over polarisations. The first transition at that point whose mean Kane energy is 1 eV or more lies 0.23 eV higher. But absorption is strong just above that gap, so the transition across the least direct gap doesn't describe the edge.", "The polarisations' onsets lie close together: their spread, from where one reaches 1 per μm to where all do, is 0.04 eV.", "Up to 11 eV, the mean ε₂, smoothed by 0.1 eV, has 5 peaks, of which the lowest in energy and the most prominent are 3.0 at 4.6 eV, 3.4 at 6.3 eV, 2.9 at 6.9 eV and 1.5 at 9.2 eV.", "The remaining notes are on the crystal's structure and ground state.", "Its volume ends 7% smaller than in the measured structure from which it began. The calculation leaves out thermal and zero-point expansion.", "Another structure of this formula, a measured one (COD 7235786) in space group P-1, made of separate C₆H₂O₈N₉ and NH₄ groups, lies 30 meV per atom below the crystal."]}, "run_times": {"this_property": ["HSE06 single point with band energies (60 atoms, 12 k-points, bands at 7 k-points): 86 s on 16 vCPUs (Intel Xeon).", "r²SCAN+rVV10 single point with independent-particle optics (60 atoms, 36 k-points, 274 bands, k·p interpolation between the k-points): 66 s on 16 vCPUs (Intel Xeon).", "r²SCAN+rVV10 single point with independent-particle optics (60 atoms, 36 k-points, 1 k-point for the optics, 85 empty bands): 55 s on 16 vCPUs (Intel Xeon).", "Together these used 55 vCPU-minutes."]}}